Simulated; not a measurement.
{"title": "A matched pair for the selective deposition of Ru: Ru(chd)(CO)₃, with SiMe₂(NMe₂)₂ as the inhibitor, on Ru(0001) and on SiOCH", "precursor": "Ru(chd)(CO)₃ [tricarbonyl(1,3-cyclohexadiene)ruthenium]", "inhibitor": "SiMe₂(NMe₂)₂ [bis(dimethylamino)dimethylsilane]", "co-reactant": "H₂ [hydrogen]", "series": ["Selective deposition: each precursor, after SiMe₂(NMe₂)₂ [bis(dimethylamino)dimethylsilane], on two surfaces. The first is bare Ru(0001), and the second is methylated amorphous SiO₂ (a model of SiOCH), with 2.8 Si–CH₃ and 1.4 OH per nm²", "Selective deposition: Ru(chd)(CO)₃ [tricarbonyl(1,3-cyclohexadiene)ruthenium], after each inhibitor, on two surfaces. The first is bare Ru(0001), and the second is methylated amorphous SiO₂ (a model of SiOCH), with 2.8 Si–CH₃ and 1.4 OH per nm²"], "method": "Plane-wave PAW DFT, on periodic slabs. Learned potentials quenched any glass and proposed the poses and paths, and r²SCAN+rVV10 refined the lowest, so it gives the structures, bond lengths and charges. The other functionals' energies are single points on those structures, with hybrids only where the slab has a gap. A lower pose or path may exist, and only a few sorts of first reaction were searched. On a layer those were up to three sorts at what is left of the surface, and one attack on the inhibitor.", "known_errors": "Such calculations failed our test of whether they predict a measured selectivity. A kinetic rule, which we fixed beforehand, turned their energies into a call of growth on one surface, on the other, or with no selectivity. It was right for 22 of 50 published cases (44%), where always saying “no selectivity” is right for 25. Of the 25 selective cases it got 6 and had 3 backwards, and it called 9 of the other 25 selective. Where all the functionals agreed it was right for 19 of 38. On 24 further cases it got 11, as does that same guess. This tests the slabs, the energies and that rule together, and says nothing of any one energy's accuracy. The simpler comparisons of rates that are given here weren't tested themselves, and neither they nor the methods' agreement should be read as a forecast of whether or where a film grows. Each surface is one small, ideal patch, which is taken to stay as it is. A rate is that of the most reactive site that was found, however scarce, so a face with few such sites can seem as reactive as one with many. Steps, grain boundaries, dirt, later reactions, the precursor's decomposition in the gas and the growth of nuclei are left out, so a ratio of first steps' rates isn't a film's selectivity. This method's transition states missed our check against measurements: r²SCAN+rVV10 put 18 of 19, mostly of small molecules on silicon and metals, lower against the gas than experiments do, and was off by 0.38 eV on average (76% of their mean size, or 3.7 decades in a rate at 250 °C), and rev-vdW-DF2 by 0.30 eV (59%). A second check judged r²SCAN+rVV10's mean errors by pass marks that we fixed beforehand. Its measurements are mostly of small molecules, and its desorptions mostly of weakly bound ones, near 200 K. The 55 free-energy barriers to desorption from metals were 22% off, mostly too high, which passes, but is no better than guessing one value for all (rev-vdW-DF2 was 30% off, mostly too low, and misses). Without Au and Ag r²SCAN+rVV10's error is 32%, which would miss. The 31 on bare oxides and graphite were 18% off, which passes (rev-vdW-DF2 was 29% off, and misses). The 20 prefactors of desorption were 1.5 decades off, mostly too high, which only just passes, but is no better than guessing one value for all. The 16 free-energy barriers to a first reaction on metals were 26% off, mostly too low, which misses (rev-vdW-DF2 was 26% off, mostly too low, and misses). The 14 free-energy barriers to a layer's decomposition on metals were 51% off, mostly too high, which misses, and is no better than guessing one value for all (rev-vdW-DF2 was 50% off, and misses). The worst was four times too high, in a perfect layer that left its fragments no free site, and 3 more layers gave no value. The 10 chances that a precursor reacts at a collision were 4.2 decades off, too high in 8, which misses, and is no better than guessing one value for all (rev-vdW-DF2 was 4.0 decades off, too high in 8, and misses). About half of those references are our estimates from the dose that saturates a face, whereas the calculation is for its best site. The 12 chances that H₂ or CH₄ reacts at a collision with a metal were 1.6 decades off, too high in 12, which passes (rev-vdW-DF2 was 1.0 decades off, too high in 10, and passes). The 43 full layers' densities were 27% off, which misses. On metals the outcome was right for 42 of 43 molecules that react on heating, and 18 of 27 that leave whole, which misses. Another 5 of its slowest cases hadn't ended. No rate was checked for a precursor of Mo, Ru or Hf, on a native oxide, or for any precursor on a layer. The SiOCH slab may not be in its lowest form. ", "definitions": "Energies are electronic ones, in eV, with no zero-point term. A binding energy, a top and a reaction energy count from the surface and the molecule apart, and are negative where they lie lower. A reaction's top is its highest saddle, or what stands in for one, and its products may lie higher still. Its barrier is that top above the whole molecule's bound state, as it's given. No barrier was searched between that state and the gas or a path's start, so the desorption barrier is taken as the binding's size. A reaction's values are those of the site where its path was followed, and its product may lie lower at another. A table of the fastest reaction's rates takes each method's own fastest at each temperature. But on a layer each reaction's way in from the gas was followed too, and gives the top where it's the harder step. A layer's loss counts from the intact layer, with any co-reactant apart. It's that of one of the better-held molecules, so a weaker one may go sooner, and the last ones later. A method that has no value for it is given r²SCAN+rVV10's in the fates. Those and the uptakes are a freshly dosed layer's, before any co-reactant. A star marks what is bound to the surface, and ·H a molecule or ligand that has taken up a hydrogen.", "rates": {"about": "Rates are by transition-state theory, from each named method's energies on r²SCAN+rVV10's structures, with a value for each temperature. The spread is the range of the methods' logarithms. rev-vdW-DF2 and optB88-vdW are close kin, so their agreement shows little. Gases are ideal, with their translation, rigid rotation, symmetry number and spin. Calculated vibrations are r²SCAN+rVV10's harmonic ones, of the whole molecule and of the surface's light atoms that it engages. A small imaginary one counts as real, and any under 50 cm⁻¹ is raised to that. Estimated vibrations come from a rule of ours, which turns a gas's rigid motions into soft vibrations and is fitted to calculated ones, so their prefactors are only typical ones. On 919 calculated states, most of them outside that fit, it misses the free energy's thermal part by 12% on average (about 13-fold in a rate at 280 °C), and by far more with bulky ligands, so it's shifted to match a like calculated state where there is one. For a bulky precursor that is bonded or reacting on an insulator's layer, that shift instead comes from fits of ours to how tightly its structure is held, made on about 4,000 calculated states. With each face left out in turn, they miss those states' thermal part by 5% on average (about threefold in a rate at 250 °C). They're less sure in the most crowded states, and at a top that is no saddle. On a conductor's layer the same fits are used, and are less sure, since they were made on insulators. They're corrected there by half of their mean miss on the clean face, for that precursor or else for others. Every site is taken to cover 0.2 nm², to match the calculated one, to ignore its neighbours and to trap each molecule that strikes it while it's empty. Desorption follows from that by detailed balance. “At once” marks a constant over kT/h, about 10¹³ s⁻¹, where this theory fails and no spread is given. A reaction's rate is how fast an unreacted site is converted for good, if that were its only reaction. A product can fall back until its by-product leaves, or until a further step uses it up, which is assumed to take a second. Only the time that a site spends unreacted is counted, unless a reaction's note says otherwise, so a rate can exceed that step's. A layer's group that leaves as a molecule counts as lost only once it's in the gas. An H atom that splits off an arriving molecule on a metal is assumed not to return. The rate includes the wait for a molecule, so it can't exceed the collisions, and methods that all reach that limit may still differ on the barrier. Tunnelling, other conformers and a weakly bound molecule's free gliding are left out, so the spread isn't the whole error. These are single steps on an ideal face, and not rates of growth.", "celsius": [150, 250, 350], "pressures_Pa": {"inhibitor": 100, "co-reactant": 100}}, "surfaces": {"Ru(0001)": {"is": "bare Ru(0001)", "work_function_eV": {"r²SCAN+rVV10": 5.15}}, "SiOCH": {"is": "methylated amorphous SiO₂ (a model of SiOCH), with 2.8 Si–CH₃ and 1.4 OH per nm²", "note": "This is one patch of 1.5 nm² of one glass, whose sites differ from each other and from other patches'. It has strained small rings, and hollows about 5 Å deep. Its methyls are all on top, where a real low-k film also has them inside, and often pores.", "slab's_band_edges_from_the_vacuum_eV": {"r²SCAN+rVV10": {"highest_filled": -7.73, "lowest_empty": -1.43}, "HSE06-D3(BJ)": {"highest_filled": -8.57, "lowest_empty": -1.24}}}}, "precursor_on_the_clean_surfaces": {"Ru(0001)": {"cell": "1.01 nm², 64 atoms before the gas, 3×3 k-points and 540 eV", "whole_molecule": {"held_by": "9 bonds between its C and the face's Ru, 3 bonds between its O and the face's Ru and 3 bonds between its Ru and the face's Ru", "shortest_distances_Å": {"its C to the face's Ru": 2.13, "its O to the face's Ru": 2.13, "its Ru to the face's Ru": 2.76}, "its_most_stretched_bond": "C–O, by 9%", "bader_charge_of_the_bound_molecule_e": -1.49, "binding_energy_eV": {"r²SCAN+rVV10": -4.23, "rev-vdW-DF2": -3.58, "optB88-vdW": -3.28, "spread": "0.95 eV (22%)"}, "vibrations": "calculated", "desorption": {"log10_prefactor_per_second_at_250_C": 20.9, "log10_rate_constant_per_second": {"r²SCAN+rVV10": [-29.4, -19.8, -13.3], "rev-vdW-DF2": [-21.7, -8.0], "optB88-vdW": [-18.2, -10.7, -5.6]}}}, "fastest_reaction_by_r²SCAN+rVV10_at_250_C": {"equation": "Ru(chd)(CO)₃ → Ru(chd)(CO)₂* + CO*", "doubts": ["Some of these results are doubtful; see the notes after them."], "sort": "scission of its Ru–CO bond", "lengths_at_its_top_Å": {"Ru–C, parting": 2.95}, "bader_charge_of_the_gas's_atoms_at_its_end_e": -1.12, "barrier_eV": {"r²SCAN+rVV10": 0.16, "rev-vdW-DF2": 0.14, "optB88-vdW": 0.06, "spread": "0.10 eV (62%)"}, "reaction_energy_eV": {"r²SCAN+rVV10": -4.79, "rev-vdW-DF2": -4.15, "optB88-vdW": -3.99, "spread": "0.80 eV (17%)"}, "vibrations": "calculated", "log10_prefactor_per_second_at_250_C": 13.0, "notes_on_the_results": {"doubts": ["Its reaction energy is that of a lower form of the product, to which no way was calculated."]}}, "log10_rate_of_the_fastest_reaction_per_site_per_second": {"r²SCAN+rVV10": [4.2, 4.1, 4.1], "rev-vdW-DF2": [4.2, 4.1, 4.1], "optB88-vdW": [4.2, 4.2, 4.1], "spread": [0.0, 0.1, 0.0]}, "other_reactions": [{"equation": "Ru(chd)(CO)₃ → C₉H₇O₃Ru* + H*, by C–H scission", "doubts": ["Some of these results are doubtful; see the notes after them."], "r²SCAN+rVV10": {"reaction_energy_eV": -3.67}, "notes_on_the_results": {"doubts": ["Another proposed path, which might be lower, came to nothing in DFT."]}}]}, "SiOCH": {"cell": "1.45 nm², 109 atoms before the gas, 1×1 k-points and 540 eV", "whole_molecule": {"held_by": "1 hydrogen bond between its O and the face's H", "shortest_distances_Å": {"its O to the face's H": 2.04}, "bader_charge_of_the_bound_molecule_e": 0.01, "binding_energy_eV": {"r²SCAN+rVV10": -0.68, "rev-vdW-DF2": -0.6, "optB88-vdW": -0.85, "HSE06-D3(BJ)": -0.74, "ωB97M-V": -0.7, "spread": "0.25 eV (37%)"}, "vibrations": "calculated", "desorption": {"log10_prefactor_per_second_at_250_C": 18.3, "log10_rate_constant_per_second": {"r²SCAN+rVV10": [11.5, 12.8, "at once"], "rev-vdW-DF2": [12.5, "at once", "at once"], "optB88-vdW": [9.5, 11.2, 12.3], "HSE06-D3(BJ)": [10.8, 12.2, "at once"], "ωB97M-V": [11.3, 12.7, "at once"], "spread": [3.0, null, null]}}}, "fastest_reaction_by_r²SCAN+rVV10_at_250_C": {"equation": "Ru(chd)(CO)₃ → Ru(chd)(CO)₂* + CO", "sort": "loss of its CO to the gas", "lengths_at_its_top_Å": {"Ru–C, parting": 2.53, "Ru–O, forming": 2.67}, "barrier_eV": {"r²SCAN+rVV10": 1.61, "rev-vdW-DF2": 1.54, "optB88-vdW": 1.51, "HSE06-D3(BJ)": 1.67, "ωB97M-V": 1.59, "spread": "0.16 eV (10%)"}, "reaction_energy_with_the_by_product_in_the_gas_eV": {"r²SCAN+rVV10": 1.0, "rev-vdW-DF2": 1.07, "optB88-vdW": 0.81, "HSE06-D3(BJ)": 0.91, "ωB97M-V": 0.68, "spread": "0.39 eV (39%)"}, "desorption_barrier_of_the_by_product_eV": {"r²SCAN+rVV10": 0.33, "rev-vdW-DF2": 0.33, "optB88-vdW": 0.4, "HSE06-D3(BJ)": 0.37, "ωB97M-V": 0.32, "spread": "0.08 eV (24%)"}, "vibrations": "calculated and estimated", "log10_prefactor_per_second_at_250_C": 12.9}, "log10_rate_of_the_fastest_reaction_per_site_per_second": {"r²SCAN+rVV10": [-11.4, -10.9, -9.4], "rev-vdW-DF2": [-13.4, -11.2, -9.6], "optB88-vdW": [-9.1, -8.5, -7.3], "HSE06-D3(BJ)": [-12.3, -10.9, -9.4], "ωB97M-V": [-11.3, -10.6, -9.1], "spread": [4.3, 2.7, 2.3]}, "other_reactions": [{"equation": "O–H* + Ru(chd)(CO)₃ → O–Ru(CO)₃(chd·H)*", "r²SCAN+rVV10": {"reaction_energy_eV": -0.48}, "notes_on_the_results": {"doubts": ["At 250 °C its product mostly falls back."]}}]}}, "inhibitor_on_the_clean_surfaces": {"Ru(0001)": {"cell": "1.01 nm², 64 atoms before the gas, 3×3 k-points and 510 eV", "whole_molecule": {"held_by": "2 bonds between its N and the face's Ru", "shortest_distances_Å": {"its N to the face's Ru": 2.3}, "its_most_stretched_bond": "Si–N, by 4%", "bader_charge_of_the_bound_molecule_e": 0.05, "binding_energy_eV": {"r²SCAN+rVV10": -2.08, "rev-vdW-DF2": -1.63, "optB88-vdW": -1.66, "spread": "0.45 eV (22%)"}, "vibrations": "calculated", "desorption": {"log10_prefactor_per_second_at_250_C": 20.5, "log10_rate_constant_per_second": {"r²SCAN+rVV10": [-3.6, 1.0, 4.1], "rev-vdW-DF2": [1.7, 5.3, 7.8], "optB88-vdW": [1.4, 5.0, 7.5], "spread": [5.3, 4.3, 3.7]}}}, "fastest_reaction_by_r²SCAN+rVV10_at_250_C": {"equation": "SiMe₂(NMe₂)₂ → C₆H₁₇N₂Si* + H*, by C–H scission", "doubts": ["Some of these results are doubtful; see the notes after them."], "sort": "scission of one of its C–H bonds", "lengths_at_its_top_Å": {"C–H, parting": 1.42}, "bader_charge_of_the_gas's_atoms_at_its_end_e": -0.55, "barrier_eV": {"r²SCAN+rVV10": 0.23, "rev-vdW-DF2": 0.26, "optB88-vdW": 0.39, "spread": "0.16 eV (70%)"}, "top_eV": {"r²SCAN+rVV10": -1.84, "rev-vdW-DF2": -1.37, "optB88-vdW": -1.27, "spread": "0.57 eV (31%)"}, "reaction_energy_eV": {"r²SCAN+rVV10": -2.75, "rev-vdW-DF2": -2.23, "optB88-vdW": -2.15, "spread": "0.60 eV (22%)"}, "vibrations": "calculated", "log10_prefactor_per_second_at_250_C": 12.3, "notes_on_the_results": {"doubts": ["Its reaction energy is that of a lower form of the product, to which no way was calculated."]}}, "log10_rate_of_the_fastest_reaction_per_site_per_second": {"r²SCAN+rVV10": [5.3, 5.3, 5.2], "rev-vdW-DF2": [5.3, 5.3, 5.2], "optB88-vdW": [5.3, 5.3, 5.2], "spread": [0.0, 0.0, 0.0]}, "other_reactions": [{"equation": "SiMe₂(NMe₂)₂ → SiMe₂(NMe₂)* + NMe₂*", "r²SCAN+rVV10": {"reaction_energy_eV": -2.41}, "notes_on_the_results": {"doubts": ["At 250 °C its product mostly falls back."]}}]}, "SiOCH": {"cell": "1.45 nm², 109 atoms before the gas, 1×1 k-points and 540 eV", "whole_molecule": {"held_by": "1 hydrogen bond between its N and the face's H", "shortest_distances_Å": {"its N to the face's H": 1.6}, "bader_charge_of_the_bound_molecule_e": 0.1, "binding_energy_eV": {"r²SCAN+rVV10": -0.92, "rev-vdW-DF2": -0.86, "optB88-vdW": -1.1, "HSE06-D3(BJ)": -0.95, "ωB97M-V": -0.9, "spread": "0.24 eV (26%)"}, "vibrations": "calculated", "desorption": {"log10_prefactor_per_second_at_250_C": 18.3, "log10_rate_constant_per_second": {"r²SCAN+rVV10": [8.5, 10.4, 11.6], "rev-vdW-DF2": [9.1, 10.8], "optB88-vdW": [6.3, 8.6, 10.1], "HSE06-D3(BJ)": [8.0, 11.3], "ωB97M-V": [8.6, 10.5, 11.7]}}}, "fastest_reaction_by_r²SCAN+rVV10_at_250_C": {"equation": "O–H* + SiMe₂(NMe₂)₂ → O–SiMe₂(NMe₂)* + HNMe₂", "sort": "exchange of its NMe₂ with the face's O–H", "lengths_at_its_top_Å": {"O–H, parting": 1.72, "H–N, forming": 1.04, "Si–O, forming": 2.26}, "barrier_eV": {"r²SCAN+rVV10": 0.56, "rev-vdW-DF2": 0.56, "optB88-vdW": 0.52, "HSE06-D3(BJ)": 0.6, "ωB97M-V": 0.48, "spread": "0.12 eV (21%)"}, "top_eV": {"r²SCAN+rVV10": -0.36, "rev-vdW-DF2": -0.31, "optB88-vdW": -0.58, "HSE06-D3(BJ)": -0.35, "ωB97M-V": -0.42, "spread": "0.27 eV (75%)"}, "reaction_energy_with_the_by_product_in_the_gas_eV": {"r²SCAN+rVV10": -1.1, "rev-vdW-DF2": -1.01, "optB88-vdW": -1.2, "HSE06-D3(BJ)": -1.18, "ωB97M-V": -1.14, "spread": "0.19 eV (17%)"}, "desorption_barrier_of_the_by_product_eV": {"r²SCAN+rVV10": 0.42, "rev-vdW-DF2": 0.39, "optB88-vdW": 0.57, "HSE06-D3(BJ)": 0.47, "ωB97M-V": 0.46, "spread": "0.18 eV (43%)"}, "vibrations": "calculated", "log10_prefactor_per_second_at_250_C": 11.1}, "log10_rate_of_the_fastest_reaction_per_site_per_second": {"r²SCAN+rVV10": [0.3, -0.2, -0.5], "rev-vdW-DF2": [-0.3, -0.6, -0.9], "optB88-vdW": [2.9, 2.0, 1.3], "HSE06-D3(BJ)": [0.3, -0.2, -0.5], "ωB97M-V": [1.1, 0.5, 0.1], "spread": [3.2, 2.6, 2.2]}}}, "inhibitor_layers": {"Ru(0001)": {"form": "a layer of SiC₆H₁₇N₂ from SiMe₂(NMe₂)₂, held by C–Ru and N–Ru bonds (SiMe₂(NMe₂)₂ → SiC₆H₁₇N₂* + ½ H₂)", "molecules_in_the_cell": 3, "molecules_per_nm2": 1.9, "height_Å": 5.5, "bonds_to_the_face": {"C–Ru": {"for_each_molecule": 1.7, "mean_Å": 2.22}, "N–Ru": {"for_each_molecule": 1.3, "mean_Å": 2.29}}, "share_of_the_face_hidden_from_above": 0.93, "widest_opening_from_above_Å": 1.3, "widest_opening_with_one_missing_Å": 5.4, "energy_of_adding_the_first_eV": {"r²SCAN+rVV10": -2.2, "rev-vdW-DF2": -1.79, "optB88-vdW": -1.77, "spread": "0.43 eV (20%)"}, "loss_by_heat": {"equation": "C₆H₁₇N₂Si* → CH₂* + C₅H₁₅N₂Si*", "doubts": ["Only the scission of one of each molecule's Si–C bonds was searched. Its other bonds may part far sooner.", "Some of these results are doubtful; see the notes after them."], "top_eV": {"r²SCAN+rVV10": 0.22, "rev-vdW-DF2": 0.22, "optB88-vdW": 0.38, "spread": "0.16 eV (73%)"}, "reaction_energy_eV": {"r²SCAN+rVV10": -0.59, "rev-vdW-DF2": -0.53, "optB88-vdW": -0.32, "spread": "0.27 eV (46%)"}, "vibrations": "calculated and estimated", "log10_rate_of_crossing_its_top_per_molecule_per_second": {"r²SCAN+rVV10": [10.8, 11.1, 11.4], "rev-vdW-DF2": [10.8, 11.2, 11.4], "optB88-vdW": [8.9, 9.6, 10.1], "spread": [1.9, 1.6, 1.3]}, "notes_on_the_results": {"doubts": ["By r²SCAN+rVV10 at 250 °C its product mostly falls back, so its rate of crossing is an upper limit on its decomposing by this path.", "In C₆H₁₇N₂Si* → CH₂* + C₅H₁₅N₂Si* nothing was followed to the gas. Its products were reached by no joined path, and may still lie far above their lowest places. So the molecule may decompose nearly as fast as it crosses that top.", "Its reaction energy is that of a lower form of the product, to which no way was calculated."]}}, "loss_by_H₂": {"equation": "C₆H₁₇N₂Si* + H₂ → SiMe₂(NMe₂)₂ + H*", "doubts": ["Some of these results are doubtful; see the notes after them."], "top_eV": {"r²SCAN+rVV10": 0.23, "rev-vdW-DF2": 0.31, "optB88-vdW": 0.35, "spread": "0.12 eV (52%)"}, "reaction_energy_with_the_by_product_in_the_gas_eV": {"r²SCAN+rVV10": 0.63, "rev-vdW-DF2": 0.38, "optB88-vdW": 0.56, "spread": "0.25 eV (40%)"}, "vibrations": "calculated", "log10_rate_per_molecule_per_second": {"r²SCAN+rVV10": [0.7, 1.6, 2.1], "rev-vdW-DF2": [0.1, 0.9, 1.4], "optB88-vdW": [-0.5, 0.5, 1.1], "spread": [1.2, 1.1, 1.0]}, "notes_on_the_results": {"doubts": ["The layer is crowded, in that its weakest molecule gains 1.4 eV less than a lone one in r²SCAN+rVV10. Any one molecule's loss can relieve that, so a fast loss may only thin the layer."]}}}, "SiOCH": {"form": "a layer of SiC₄H₁₂N from SiMe₂(NMe₂)₂, held by Si–O bonds, in place of some of the face's H (SiMe₂(NMe₂)₂ + H* → SiC₄H₁₂N* + C₂H₇N)", "doubts": ["Some of these results are doubtful; see the notes after them."], "molecules_in_the_cell": 1, "molecules_per_nm2": 0.7, "height_Å": 3.2, "bonds_to_the_face": {"Si–O": {"for_each_molecule": 1.0, "mean_Å": 1.64}}, "share_of_the_face_hidden_from_above": 0.26, "widest_opening_from_above_Å": 9.1, "face's_protons_left_in_the_cell": {"O–H": 1}, "energy_of_adding_the_first_eV": {"r²SCAN+rVV10": -1.12, "rev-vdW-DF2": -1.04, "optB88-vdW": -1.25, "HSE06-D3(BJ)": -1.21, "ωB97M-V": -1.17, "spread": "0.21 eV (19%)"}, "loss_by_H₂": {"equation": "C₄H₁₂NSi* + H₂ → C₄H₁₃NSi + H*", "top_eV": {"r²SCAN+rVV10": 2.5, "rev-vdW-DF2": 2.39, "optB88-vdW": 2.48, "HSE06-D3(BJ)": 2.52, "ωB97M-V": 2.64, "spread": "0.25 eV (10%)"}, "reaction_energy_with_the_by_product_in_the_gas_eV": {"r²SCAN+rVV10": 1.63, "rev-vdW-DF2": 1.53, "optB88-vdW": 1.8, "HSE06-D3(BJ)": 1.63, "ωB97M-V": 1.66, "spread": "0.27 eV (17%)"}, "vibrations": "calculated", "log10_rate_per_molecule_per_second": {"r²SCAN+rVV10": [-27.3, -21.5, -17.5], "rev-vdW-DF2": [-25.9, -20.4, -16.6], "optB88-vdW": [-27.0, -21.2, -17.3], "HSE06-D3(BJ)": [-27.5, -21.6, -17.6], "ωB97M-V": [-28.9, -22.8, -18.6], "spread": [3.0, 2.4, 2.0]}}, "notes_on_the_results": {"doubts": ["The layer that we call full hides 26% of the face, not counting the face's own groups, and has an opening 9.1 Å wide. One more molecule can be added, and only our criterion on its energy stops the layer there."]}}}, "precursor_on_a_full_layer": {"Ru(0001)": {"note": "These take the layer as given, though r²SCAN+rVV10 doesn't show it to stay at 150 or 250 or 350 °C.", "cell": "1.57 nm², with 178 atoms in the slab and its layer, 2×2 k-points and a cutoff of 540 eV", "whole_molecule": {"held_by": "no bond or hydrogen bond, going by distances", "shortest_distances_Å": {"its H to an inhibitor's H": 2.21}, "height_of_its_Ru_above_the_undisturbed_layer's_highest_heavy_atom_Å": 1.9, "bader_charge_of_the_bound_molecule_e": -0.03, "binding_energy_eV": {"r²SCAN+rVV10": -0.59, "rev-vdW-DF2": -0.49, "optB88-vdW": -0.72, "spread": "0.23 eV (39%)"}, "vibrations": "estimated", "desorption": {"log10_rate_constant_per_second": {"r²SCAN+rVV10": [12.3, "at once", "at once"], "rev-vdW-DF2": ["at once", "at once", "at once"], "optB88-vdW": [10.8, 12.2, "at once"]}}}, "fastest_reaction_by_r²SCAN+rVV10_at_250_C": {"equation": "Ru(chd)(CO)₃ → C₉H₇O₃Ru* + H*, by C–H scission", "doubts": ["Its product was made from a whole precursor that had reached the metal, by moving one H atom, and no path to that form was searched.", "Some of these results are doubtful; see the notes after them."], "sort": "scission of one of its C–H bonds", "lengths_at_its_top_Å": {"C–H, parting": 1.57}, "barrier_eV": {"r²SCAN+rVV10": 0.99, "rev-vdW-DF2": 1.13, "optB88-vdW": 1.25, "spread": "0.26 eV (26%)"}, "top_eV": {"r²SCAN+rVV10": 0.39, "rev-vdW-DF2": 0.65, "optB88-vdW": 0.54, "spread": "0.26 eV (67%)"}, "vibrations": "estimated", "log10_prefactor_per_second_at_250_C": 12.1, "notes_on_the_results": {"doubts": ["Its saddle wasn't followed down to the reactants and the products.", "The search moved inhibitors by up to 4.2 Å across the face, and the energies include that. No barrier to those moves was calculated, so the layer may block more than this shows."]}}, "log10_rate_of_the_fastest_reaction_per_site_per_second": {"r²SCAN+rVV10": [-5.8, -5.1, -4.6], "rev-vdW-DF2": [-8.8, -7.6, -6.6], "optB88-vdW": [-5.6, -4.9, -4.5], "spread": [3.2, 2.7, 2.1]}, "notes_on_the_results": {"doubts": ["The whole precursor binds more strongly once it has entered between the inhibitors, which is listed as a reaction."]}}, "SiOCH": {"cell": "1.45 nm², with 126 atoms in the slab and its layer, 1×1 k-points and a cutoff of 540 eV", "doubts": ["Some of these results are doubtful; see the notes after them."], "whole_molecule": {"held_by": "no bond or hydrogen bond, going by distances", "shortest_distances_Å": {"its H to an inhibitor's H": 2.33}, "height_of_its_Ru_above_the_undisturbed_layer's_highest_heavy_atom_Å": 0.3, "bader_charge_of_the_bound_molecule_e": 0.0, "binding_energy_eV": {"r²SCAN+rVV10": -0.63, "rev-vdW-DF2": -0.55, "optB88-vdW": -0.83, "HSE06-D3(BJ)": -0.7, "ωB97M-V": -0.7, "spread": "0.28 eV (44%)"}, "vibrations": "estimated", "desorption": {"log10_rate_constant_per_second": {"r²SCAN+rVV10": [11.9, "at once", "at once"], "rev-vdW-DF2": [12.8, "at once", "at once"], "optB88-vdW": [9.5, 11.1, 12.2], "HSE06-D3(BJ)": [11.1, 12.4, "at once"], "ωB97M-V": [11.1, 12.4, "at once"], "spread": [3.3, null, null]}}}, "fastest_reaction_by_r²SCAN+rVV10_at_250_C": {"equation": "[C₄H₁₂NSi]* + Ru(chd)(CO)₃ → [C₄H₁₂NSi]Ru(chd)(CO)₂* + CO, where the inhibitor's group is in square brackets", "doubts": ["Some of these results are doubtful; see the notes after them."], "sort": "an attack at a lone pair of the inhibitor's N", "lengths_at_its_top_Å": {"Ru–C, parting": 2.88, "Ru–N, forming": 3.11}, "barrier_eV": {"r²SCAN+rVV10": 1.91, "rev-vdW-DF2": 1.87, "optB88-vdW": 1.88, "HSE06-D3(BJ)": 1.97, "ωB97M-V": 1.81, "spread": "0.16 eV (8%)"}, "top_eV": {"r²SCAN+rVV10": 1.28, "rev-vdW-DF2": 1.31, "optB88-vdW": 1.04, "HSE06-D3(BJ)": 1.27, "ωB97M-V": 1.11, "spread": "0.27 eV (21%)"}, "reaction_energy_with_the_by_product_in_the_gas_eV": {"r²SCAN+rVV10": 0.78, "rev-vdW-DF2": 0.82, "optB88-vdW": 0.64, "HSE06-D3(BJ)": 0.75, "ωB97M-V": 0.45, "spread": "0.37 eV (47%)"}, "desorption_barrier_of_the_by_product_eV": {"r²SCAN+rVV10": 0.15, "rev-vdW-DF2": 0.11, "optB88-vdW": 0.18, "HSE06-D3(BJ)": 0.14, "ωB97M-V": 0.15, "spread": "0.07 eV (47%)"}, "vibrations": "estimated", "log10_prefactor_per_second_at_250_C": 13.0, "notes_on_the_results": {"doubts": ["Its saddle wasn't followed down to the reactants and the products."]}}, "log10_rate_of_the_fastest_reaction_per_site_per_second": {"r²SCAN+rVV10": [-17.3, -14.2, -12.1], "rev-vdW-DF2": [-17.6, -14.5, -12.4], "optB88-vdW": [-14.4, -11.9, -10.2], "HSE06-D3(BJ)": [-17.1, -14.1], "ωB97M-V": [-15.2, -12.6, -10.7]}, "notes_on_the_results": {"doubts": ["D3's coefficients for Ru switch near these structures, by a step of about 0.12 eV for each such atom, so HSE06-D3(BJ)'s values are less sure."]}}}, "precursor_on_a_layer_with_one_molecule_missing": {"Ru(0001)": {"note": "These take the layer as given, though r²SCAN+rVV10 doesn't show it to stay at 150 or 250 or 350 °C.", "cell": "1.57 nm², with 152 atoms in the slab and its layer, 2×2 k-points and a cutoff of 540 eV", "not_searched": ["No further reaction was searched, since in the learned potential the precursor reacts freely with the face itself."], "whole_molecule": {"held_by": "bonding of its C to the face's Ru, bonding of its Ru to the face's Ru and bonding of its O to the face's Ru", "shortest_distances_Å": {"its C to the face's Ru": 2.02}, "height_of_its_Ru_above_the_undisturbed_layer's_highest_heavy_atom_Å": -2.4, "bader_charge_of_the_bound_molecule_e": -1.83, "binding_energy_eV": {"r²SCAN+rVV10": -3.84, "rev-vdW-DF2": -3.21, "optB88-vdW": -3.03, "spread": "0.81 eV (21%)"}, "vibrations": "estimated", "desorption": {"log10_prefactor_per_second_at_250_C": 21.0, "log10_rate_constant_per_second": {"r²SCAN+rVV10": [-23.9, -15.3, -9.5], "rev-vdW-DF2": [-16.4, -9.2, -4.4], "optB88-vdW": [-14.3, -7.5, -2.9], "spread": [9.6, 7.8, 6.6]}}}, "fastest_reaction_by_r²SCAN+rVV10_at_250_C": {"equation": "Ru(chd)(CO)₃ → Ru(chd)(CO)₂* + CO*", "doubts": ["Some of these results are doubtful; see the notes after them."], "sort": "scission of its Ru–CO bond", "lengths_at_its_top_Å": {"Ru–C, parting": 2.45}, "barrier_eV": {"r²SCAN+rVV10": 0.01, "rev-vdW-DF2": 0.02, "optB88-vdW": 0.01, "spread": "0.01 eV"}, "top_eV": {"r²SCAN+rVV10": -3.83, "rev-vdW-DF2": -3.19, "optB88-vdW": -3.02, "spread": "0.81 eV (21%)"}, "reaction_energy_eV": {"r²SCAN+rVV10": -4.01, "rev-vdW-DF2": -3.4, "optB88-vdW": -3.29, "spread": "0.72 eV (18%)"}, "vibrations": "estimated", "log10_prefactor_per_second_at_250_C": 12.8, "notes_on_the_results": {"doubts": ["By r²SCAN+rVV10 at 250 °C its product mostly falls back, so its rate rests on the assumed further step, and would be higher if that is quicker, as when its parts move apart on the metal or one of them desorbs.", "Its saddle wasn't followed down to the reactants and the products."]}}, "log10_rate_of_the_fastest_reaction_per_site_per_second": {"r²SCAN+rVV10": [2.3, 1.9, 1.7], "rev-vdW-DF2": [2.6, 2.2, 1.9], "optB88-vdW": [3.4, 2.8, 2.4], "spread": [1.1, 0.9, 0.7]}}, "SiOCH": "The cell holds one molecule, so this is the clean surface."}, "comparison": {"about": "These are calculated steps on ideal slabs, and no forecast of whether or where a film grows, even where the methods agree. A rule that we built on such steps called 22 of 50 published cases of selective deposition rightly (44%), where always saying “no selectivity” gets 25. What follows comes from the same states as the rates above. The precursor's uptake is how often an empty site gains it for at least a second. Where the bound molecule stays that long, every collision is assumed to count, less any that a calculated saddle before that state turns back. Otherwise it's the collisions times the chance of its likeliest reaction that leaves its central atom there. It has a range where a product can fall back or carry that atom off, or where the whole molecule, if it ignored its neighbours, would fill most sites but leaves within a second, as the further step that uses that state up takes a second or no time. Where r²SCAN+rVV10 has a by-product leave within that second, its calculated exit is the further step, and gives no range. By our own criterion the inhibitor stays where a lone molecule takes the layer's form within 100 s at 100 Pa, and then can't return to the gas within a second. A form that loses an H to a metal, or an acidic one to a bare metallic nitride's N or a metal's adsorbed O (whose hop to the metal is assumed), stays instead unless it's over 0.2 eV uphill in free energy, with that H adsorbed or gone as H₂ at 0.1 Pa, and always where we lack the H's energy. The layer is then taken to be complete, unless heat removes one of its molecules, or takes one over the top of a scission on a metal (other than a β hydrogen's), within a second, which may only thin it, and the precursor then has no rate. Nor has it where a form that wouldn't last crosses such a top, or loses one of two fragments other than H, sooner than it returns to the gas. Otherwise, where no form stays the surface is taken to be clean, though a few molecules may still break there, and where only another form does, whose layer wasn't calculated, the precursor has no rate. A layer is full by our own cut-off on what a further molecule gains, and a missing molecule's site is as it was before the inhibitor came. Further bonds, cross-links and reactions of a molecule's leftover ligands are left out, and only a few sorts of loss were searched. A form that has given off a by-product is assumed not to return, though on a hydroxylated oxide it might, by taking a neighbouring OH's proton.", "the_inhibitor's_fate": {"Ru(0001)": {"note": "These leave out a possible way of decomposing, which wasn't searched.", "r²SCAN+rVV10": ["thins or decomposes", "thins or decomposes", "thins or decomposes"], "rev-vdW-DF2": ["thins or decomposes", "thins or decomposes", "thins or decomposes"], "optB88-vdW": ["thins or decomposes", "thins or decomposes", "thins or decomposes"]}, "SiOCH": {"note": "These leave out its decomposition, which has no calculated rate.", "r²SCAN+rVV10": ["stays", "stays", "stays"], "rev-vdW-DF2": ["stays", "stays", "stays"], "optB88-vdW": ["stays", "stays", "stays"], "HSE06-D3(BJ)": ["stays", "stays", "stays"], "ωB97M-V": ["stays", "stays", "stays"]}}, "log10_of_the_precursor's_uptake_on_Ru(0001)_over_that_on_SiOCH": {"without the inhibitor": {"r²SCAN+rVV10": ["14.6 to 15.6", "13.1 to 15.1", "12.0 to 13.5"], "rev-vdW-DF2": ["15.1 to 17.6", "13.5 to 15.3", "12.4 to 13.7"], "optB88-vdW": ["11.7 to 13.3", "10.7 to 12.6", "10.0 to 11.4"], "spread": [4.3, 2.8, 2.4]}}, "at_250_C": {"the inhibitor": "By r²SCAN+rVV10, on Ru(0001) the inhibitor thins or decomposes, and on SiOCH it stays. On Ru(0001) heat breaks up a better-held molecule of the layer in very roughly 10^-11 s (C₆H₁₇N₂Si* → CH₂* + C₅H₁₅N₂Si*, -0.6 eV), though its fragments may rejoin. What that leaves can differ from the calculated gap. On Ru(0001) H₂ removes a better-held molecule of the layer in about 10^-2 s (C₆H₁₇N₂Si* + H₂ → SiMe₂(NMe₂)₂ + H*, +0.6 eV), which may only thin it, as it's crowded. What that leaves can differ from the calculated gap. On SiOCH one more molecule would still lower the free energy, by about 0.5 eV, so a real layer may be denser, and may block better. On SiOCH the layer that we call full hides only 26% of the face, not counting any groups of the face's own. On SiOCH each of its molecules keeps a reactive group on its Si, whose further reactions are left out. On SiOCH no rate is given for the layer's loss by heat.", "without the inhibitor": "By r²SCAN+rVV10, on Ru(0001) the precursor binds by 4.2 eV and stays, and is assumed to be taken up at every collision, which is an upper limit, as any barrier on its way in is left out. On SiOCH the precursor is taken up by reacting (Ru(chd)(CO)₃ → Ru(chd)(CO)₂* + CO), at under 10^-10 s⁻¹, or at about 10^-9 s⁻¹ if the product of another path (O–H* + Ru(chd)(CO)₃ → O–Ru(CO)₃(chd·H)*), which can fall back, is used up at once. Its calculated uptake is at least tenfold faster on Ru(0001) by all 3 methods."}}}